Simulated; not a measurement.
{"formula": "ScZrSe3", "space_group": "P-6c2", "property": "band gap", "method": {"name": "HSE06, without phonons or spin–orbit coupling", "program": "dft", "known_error": "In our tests HSE06 closed several narrow gaps, of up to 0.3 eV, and an optical one of 0.75 eV. A zero can also be false where the real crystal has a lower symmetry."}, "notes": ["The calculation keeps the crystal's symmetry, so it could miss a gap that needs orbitals or charges to order, or atoms to pair."], "values": {"band_gap_eV": 0.0}, "structure": {"cell": {"a": 6.616, "c": 6.436}, "sites": [["Sc", "2a", 0, 0, 0], ["Zr", "2c", "1/3", "2/3", 0], ["Se", "6k", 0.3297, -0.0014, 0.25]], "relaxed_in": "r²SCAN", "starting_structure": "a calculated one from the Alexandria database"}, "ground_state": {"method": "r²SCAN", "program": "dft", "energy_above_hull_meV_per_atom": 55, "band_gap_eV": 0.0, "magnetic_order": "none"}, "run_times": {"this_property": ["HSE06 single point with band energies (10 atoms, 80 k-points, bands at 8 k-points): 24 s on 16 vCPUs (AMD EPYC)."]}}